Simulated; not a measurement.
{"formula": "Ce2MnN3", "space_group": "Immm", "property": "band gap", "method": {"name": "HSE06, without phonons or spin–orbit coupling", "program": "dft", "known_error": "In our tests HSE06 gave no result for about one crystal in 500."}, "notes": ["The remaining notes are on the crystal's structure and ground state.", "r²SCAN leaves the 4f electron of trivalent Ce at the Fermi level, which can make an insulator a metal. A partly filled 4f shell has several states in r²SCAN, and a calculation can end in one that is up to 0.1 eV per atom above the lowest.", "r²SCAN can give a metal moments that are too large, or that the real one lacks, and can choose the wrong order."], "structure": {"cell": {"a": 3.492, "b": 3.786, "c": 12.468}, "sites": [["Ce", "4i", 0, 0, 0.353], ["Mn", "2a", 0, 0, 0], ["N", "2d", 0.5, 0, 0.5], ["N", "4i", 0, 0, 0.1628]], "relaxed_in": "r²SCAN", "starting_structure": "a measured one from the Crystallography Open Database"}, "values": {"band_gap_eV": null}, "ground_state": {"method": "r²SCAN", "program": "dft", "energy_above_hull_meV_per_atom": 0, "band_gap_eV": 0.0, "magnetic_order": "antiferromagnetic"}, "notes_on_the_results": {"notes": ["HSE06 gave no result. The run of HSE06 didn't finish."]}, "run_times": {"this_property": ["HSE06 single point with band energies, unfinished, 2 runs (12 atoms, 96 k-points, bands at 11 k-points, spin-polarised): 5.0 h each on 16 vCPUs (AMD EPYC).", "PBEsol+U single point, 2 runs (12 atoms, 20 k-points, spin-polarised): 9 to 14 s each on 4 vCPUs (AMD EPYC).", "PBEsol+U search for the lowest filling of the orbitals (12 atoms, 20 k-points, spin-polarised, light settings): 20 s on 4 vCPUs (AMD EPYC).", "Together these used 160 vCPU-hours."]}}